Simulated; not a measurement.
{"material": "Al₀.₈₇₅Ga₀.₁₂₅N/Al₀.₅₆₂₅Ga₀.₄₃₇₅N on AlN(0001)", "family": "junctions of wurtzite nitrides and oxides", "design": {"substrate": "AlN", "face": "0001", "first": "Al0.875Ga0.125N", "second": "Al0.5625Ga0.4375N"}, "junction": "Al₀.₈₇₅Ga₀.₁₂₅N/Al₀.₅₆₂₅Ga₀.₄₃₇₅N on AlN(0001)", "substrate": "AlN", "face": "0001", "method": "VASP. Each layer is strained to the substrate's lattice and relaxed in r²SCAN+rVV10. Its band edges are HSE06's, plus the shift that spin–orbit coupling gives the valence edge in r²SCAN. A superlattice of the two, relaxed in r²SCAN, lines them up. An alloy's conduction edge is the centre of its lowest unfolded valley.", "check_against_measurements": {"summary": "Against ten measured wurtzite junctions, all with GaN or ZnO as one side, changes in the barrier for holes were worse than predicting none. That comes from ScAlN on GaN, which missed a second-hand value (Jin et al., 2020, as quoted by Lonergan et al., 2026) by 0.79 eV. Our DFT code gives the same barrier within 0.01, and the cause is unchecked. Scandium was left out of these rules after that was seen. The other nine missed by 0.07 on average, where their measured barriers average only 0.11 and none is over 0.25, so they miss the bar too. Of four barriers for electrons, two came out at about half the measured value, and one at over twice it. Larger barriers are unchecked, and the gaps weren't scored.", "properties": {"barrier for electrons": {"bar": "missed, with only four measured junctions against the six needed, which were 0.18 eV off on barriers that average 0.33", "least_change_taken_as_resolved": "0.35 eV"}, "barrier for holes": {"bar": "missed, with an error in a change of 0.25 eV, or 0.09 without one junction with scandium, where predicting no change has 0.17 and the bar is half of that", "least_change_taken_as_resolved": "0.35 eV"}}, "failed": {"barrier for holes, counting one junction with scandium, which was then left out of the family": "an error in a change of 0.25 eV, against a bar of 0.09 and 0.17 for predicting no change"}}, "limits": "The atoms are at rest and the interfaces abrupt. Each layer is taken as coherent and uniform, whether or not it could be grown so. This method's gaps are mostly too small, by up to about 0.3 eV in cubic III–V compounds, 0.5 in cubic II–VI ones and 0.9 in ZnO, so it can close a narrow gap that is really open. On this polar face the layers' polarisation gives them fields. The barriers are the steps at the interfaces, without those. An alloy's small cell can split its top valence bands without any strain, which lifts its valence edge. The small cell also mixes the valleys, so the conduction edge can lie 0.3 eV above the cell's lowest level, and is then uncertain by about 0.1. The line-up is the mean over two cuts of the alloy's cell, of which the first is shown.", "definition": "A barrier is the step in energy that a carrier meets in passing from the first layer into the second, as the mean of the superlattice's two interfaces. For electrons it is the second layer's conduction edge less the first's, and for holes the first layer's valence edge less the second's.", "barriers_eV": {"HSE06": {"electrons": -0.487, "holes": -0.302}, "HSE06 with spin–orbit coupling": {"electrons": -0.487, "holes": -0.301}}, "alignment_as_calculated": "of type I, with both carriers in the second layer, though its smaller barrier is near enough to zero for the method's error to change the type", "fields_along_0001_in_the_superlattices_layers_MV_per_cm": [1.7, -2.3], "first_layer": {"material": "Al0.875Ga0.125N", "cell": "one special quasirandom structure of 32 atoms", "unstrained_a_by_Vegards_law_A": 3.112, "mean_strain_in_plane_percent": -0.32, "strain_along_growth_axis_percent": 0.25, "mean_tensile_stress_in_plane_GPa": -1.5, "mean_bond_lengths_A": {"Al–N": 1.886, "Ga–N": 1.937}, "band_gap_eV": {"HSE06": 5.328, "HSE06 with spin–orbit coupling": 5.327}, "HSE06_valleys_above_conduction_edge_eV": {"Γ": [0.0], "U": [0.86, 0.86, 0.86], "K": [1.01], "M": [1.7, 1.74, 1.7]}, "r2SCAN_splitting_of_top_two_valence_bands_by_strain_and_the_cells_low_symmetry_eV": 0.08, "structure_before_relaxing": {"cell_A": [[6.204, 0.0, 0.0], [-3.102, 5.373, 0.0], [0.0, 0.0, 10.011]], "symbols": ["Al", "N", "Al", "N", "Al", "N", "Al", "N", "Al", "N", "Al", "N", "Al", "N", "Al", "N", "Al", "N", "Al", "N", "Al", "N", "Ga", "N", "Al", "N", "Al", "N", "Ga", "N", "Al", "N"], "positions_A": [[-0.0, 1.791, 1.251], [-0.0, 1.791, 3.129], [1.551, 0.895, 3.754], [1.551, 0.895, 0.626], [-0.0, 1.791, 6.257], [-0.0, 1.791, 8.134], [1.551, 0.895, 8.76], [1.551, 0.895, 5.631], [-1.551, 4.477, 1.251], [-1.551, 4.477, 3.129], [-0.0, 3.582, 3.754], [-0.0, 3.582, 0.626], [-1.551, 4.477, 6.257], [-1.551, 4.477, 8.134], [-0.0, 3.582, 8.76], [-0.0, 3.582, 5.631], [3.102, 1.791, 1.251], [3.102, 1.791, 3.129], [4.653, 0.895, 3.754], [4.653, 0.895, 0.626], [3.102, 1.791, 6.257], [3.102, 1.791, 8.134], [4.653, 0.895, 8.76], [4.653, 0.895, 5.631], [1.551, 4.477, 1.251], [1.551, 4.477, 3.129], [3.102, 3.582, 3.754], [3.102, 3.582, 0.626], [1.551, 4.477, 6.257], [1.551, 4.477, 8.134], [3.102, 3.582, 8.76], [3.102, 3.582, 5.631]]}, "structure_after_relaxing": {"cell_A": [[6.204, 0.0, 0.0], [-3.102, 5.373, 0.0], [0.0, 0.0, 10.017]], "symbols": ["Al", "N", "Al", "N", "Al", "N", "Al", "N", "Al", "N", "Al", "N", "Al", "N", "Al", "N", "Al", "N", "Al", "N", "Al", "N", "Ga", "N", "Al", "N", "Al", "N", "Ga", "N", "Al", "N"], "positions_A": [[0.008, 1.793, 1.251], [0.006, 1.791, 3.143], [1.551, 0.893, 3.743], [1.551, 0.896, 0.635], [0.003, 1.792, 6.236], [0.034, 1.812, 8.132], [1.551, 0.895, 8.751], [1.551, 0.892, 5.644], [-1.551, 4.479, 1.239], [-1.551, 4.481, 3.133], [-0.004, 3.581, 3.732], [-0.002, 3.58, 0.645], [-1.551, 4.478, 6.247], [-1.551, 4.477, 8.154], [-0.007, 3.579, 8.763], [-0.037, 3.564, 5.622], [3.094, 1.793, 1.251], [3.096, 1.791, 3.143], [4.653, 0.898, 3.729], [4.653, 0.898, 0.707], [3.099, 1.792, 6.236], [3.068, 1.812, 8.132], [4.653, 0.904, 8.773], [4.653, 0.935, 5.626], [1.551, 4.47, 1.249], [1.551, 4.474, 3.148], [3.106, 3.581, 3.732], [3.104, 3.58, 0.645], [1.551, 4.475, 6.242], [1.551, 4.44, 8.191], [3.109, 3.579, 8.763], [3.139, 3.564, 5.622]]}}, "second_layer": {"material": "Al0.5625Ga0.4375N", "cell": "one special quasirandom structure of 32 atoms", "unstrained_a_by_Vegards_law_A": 3.137, "mean_strain_in_plane_percent": -1.12, "strain_along_growth_axis_percent": 0.74, "mean_tensile_stress_in_plane_GPa": -5.2, "mean_bond_lengths_A": {"Al–N": 1.882, "Ga–N": 1.933}, "band_gap_eV": {"HSE06": 4.539, "HSE06 with spin–orbit coupling": 4.539}, "HSE06_valleys_above_conduction_edge_eV": {"Γ": [0.0], "U": [1.28, 1.28, 1.27], "K": [1.61], "M": [2.23, 2.23, 2.22]}, "r2SCAN_splitting_of_top_two_valence_bands_by_strain_and_the_cells_low_symmetry_eV": 0.022, "structure_before_relaxing": {"cell_A": [[6.204, 0.0, 0.0], [-3.102, 5.373, 0.0], [0.0, 0.0, 10.192]], "symbols": ["Al", "N", "Al", "N", "Ga", "N", "Al", "N", "Ga", "N", "Al", "N", "Al", "N", "Ga", "N", "Al", "N", "Ga", "N", "Al", "N", "Ga", "N", "Ga", "N", "Al", "N", "Al", "N", "Ga", "N"], "positions_A": [[-0.0, 1.791, 1.274], [-0.0, 1.791, 3.185], [1.551, 0.895, 3.822], [1.551, 0.895, 0.637], [-0.0, 1.791, 6.37], [-0.0, 1.791, 8.281], [1.551, 0.895, 8.918], [1.551, 0.895, 5.733], [-1.551, 4.477, 1.274], [-1.551, 4.477, 3.185], [-0.0, 3.582, 3.822], [-0.0, 3.582, 0.637], [-1.551, 4.477, 6.37], [-1.551, 4.477, 8.281], [-0.0, 3.582, 8.918], [-0.0, 3.582, 5.733], [3.102, 1.791, 1.274], [3.102, 1.791, 3.185], [4.653, 0.895, 3.822], [4.653, 0.895, 0.637], [3.102, 1.791, 6.37], [3.102, 1.791, 8.281], [4.653, 0.895, 8.918], [4.653, 0.895, 5.733], [1.551, 4.477, 1.274], [1.551, 4.477, 3.185], [3.102, 3.582, 3.822], [3.102, 3.582, 0.637], [1.551, 4.477, 6.37], [1.551, 4.477, 8.281], [3.102, 3.582, 8.918], [3.102, 3.582, 5.733]]}, "structure_after_relaxing": {"cell_A": [[6.204, 0.0, 0.0], [-3.102, 5.373, 0.0], [0.0, 0.0, 10.199]], "symbols": ["Al", "N", "Al", "N", "Ga", "N", "Al", "N", "Ga", "N", "Al", "N", "Al", "N", "Ga", "N", "Al", "N", "Ga", "N", "Al", "N", "Ga", "N", "Ga", "N", "Al", "N", "Al", "N", "Ga", "N"], "positions_A": [[0.009, 1.787, 1.278], [0.037, 1.81, 3.177], [1.554, 0.9, 3.82], [1.554, 0.93, 0.623], [0.01, 1.79, 6.368], [0.034, 1.77, 8.307], [1.557, 0.893, 8.92], [1.587, 0.879, 5.705], [-1.553, 4.483, 1.301], [-1.553, 4.477, 3.256], [-0.002, 3.576, 3.831], [-0.002, 3.547, 0.659], [-1.551, 4.482, 6.342], [-1.552, 4.522, 8.24], [-0.004, 3.59, 8.915], [-0.002, 3.615, 5.72], [3.093, 1.789, 1.28], [3.064, 1.814, 3.172], [4.651, 0.905, 3.825], [4.651, 0.932, 0.688], [3.094, 1.792, 6.359], [3.064, 1.77, 8.247], [4.644, 0.895, 8.926], [4.62, 0.882, 5.769], [1.553, 4.473, 1.301], [1.554, 4.436, 3.245], [3.105, 3.573, 3.841], [3.105, 3.544, 0.649], [1.552, 4.471, 6.342], [1.55, 4.479, 8.228], [3.104, 3.581, 8.904], [3.105, 3.577, 5.741]]}}, "superlattice_before_relaxing": {"cell_A": [[6.204, 0.0, 0.0], [-3.102, 5.373, 0.0], [0.0, 0.0, 30.324]], "symbols": ["Al", "N", "Al", "N", "Al", "N", "Al", "N", "Al", "N", "Al", "N", "Al", "N", "Al", "N", "Al", "N", "Al", "N", "Al", "N", "Ga", "N", "Al", "N", "Al", "N", "Ga", "N", "Al", "N", "Al", "N", "Al", "N", "Al", "N", "Al", "N", "Al", "N", "Al", "N", "Al", "N", "Al", "N", "Al", "N", "Al", "N", "Ga", "N", "Al", "N", "Ga", "N", "Al", "N", "Al", "N", "Ga", "N", "Al", "N", "Ga", "N", "Al", "N", "Ga", "N", "Ga", "N", "Al", "N", "Al", "N", "Ga", "N", "Al", "N", "Al", "N", "Ga", "N", "Al", "N", "Al", "N", "Ga", "N", "Ga", "N", "Al", "N"], "positions_A": [[0.008, 1.793, 1.251], [0.006, 1.791, 3.143], [1.551, 0.893, 3.743], [1.551, 0.896, 0.635], [0.003, 1.792, 6.236], [0.034, 1.812, 8.132], [1.551, 0.895, 8.751], [1.551, 0.892, 5.644], [-1.551, 4.479, 1.239], [-1.551, 4.481, 3.133], [-0.004, 3.581, 3.732], [-0.002, 3.58, 0.645], [-1.551, 4.478, 6.247], [-1.551, 4.477, 8.154], [-0.007, 3.579, 8.763], [-0.037, 3.564, 5.622], [3.094, 1.793, 1.251], [3.096, 1.791, 3.143], [4.653, 0.898, 3.729], [4.653, 0.898, 0.707], [3.099, 1.792, 6.236], [3.068, 1.812, 8.132], [4.653, 0.904, 8.773], [4.653, 0.935, 5.626], [1.551, 4.47, 1.249], [1.551, 4.474, 3.148], [3.106, 3.581, 3.732], [3.104, 3.58, 0.645], [1.551, 4.475, 6.242], [1.551, 4.44, 8.191], [3.109, 3.579, 8.763], [3.139, 3.564, 5.622], [0.008, 1.793, 11.269], [0.006, 1.791, 13.161], [1.551, 0.893, 13.761], [1.551, 0.896, 10.652], [-1.551, 4.479, 11.256], [-1.551, 4.481, 13.151], [-0.004, 3.581, 13.75], [-0.002, 3.58, 10.662], [3.094, 1.793, 11.269], [3.096, 1.791, 13.161], [4.653, 0.898, 13.746], [4.653, 0.898, 10.724], [1.551, 4.47, 11.266], [1.551, 4.474, 13.165], [3.106, 3.581, 13.75], [3.104, 3.58, 10.662], [0.009, 1.787, 16.304], [0.037, 1.81, 18.203], [1.554, 0.9, 18.846], [1.554, 0.93, 15.649], [0.01, 1.79, 21.394], [0.034, 1.77, 23.333], [1.557, 0.893, 23.946], [1.587, 0.879, 20.731], [-1.553, 4.483, 16.327], [-1.553, 4.477, 18.282], [-0.002, 3.576, 18.857], [-0.002, 3.547, 15.685], [-1.551, 4.482, 21.368], [-1.552, 4.522, 23.266], [-0.004, 3.59, 23.941], [-0.002, 3.615, 20.746], [3.093, 1.789, 16.306], [3.064, 1.814, 18.198], [4.651, 0.905, 18.851], [4.651, 0.932, 15.714], [3.094, 1.792, 21.385], [3.064, 1.77, 23.273], [4.644, 0.895, 23.952], [4.62, 0.882, 20.795], [1.553, 4.473, 16.327], [1.554, 4.436, 18.27], [3.105, 3.573, 18.867], [3.105, 3.544, 15.675], [1.552, 4.471, 21.368], [1.55, 4.479, 23.254], [3.104, 3.581, 23.93], [3.105, 3.577, 20.767], [0.009, 1.787, 26.502], [0.037, 1.81, 28.402], [1.554, 0.9, 29.045], [1.554, 0.93, 25.848], [-1.553, 4.483, 26.525], [-1.553, 4.477, 28.481], [-0.002, 3.576, 29.056], [-0.002, 3.547, 25.884], [3.093, 1.789, 26.505], [3.064, 1.814, 28.397], [4.651, 0.905, 29.05], [4.651, 0.932, 25.913], [1.553, 4.473, 26.526], [1.554, 4.436, 28.469], [3.105, 3.573, 29.066], [3.105, 3.544, 25.874]]}, "superlattice_after_relaxing": {"cell_A": [[6.204, 0.0, 0.0], [-3.102, 5.373, 0.0], [0.0, 0.0, 30.324]], "symbols": ["Al", "N", "Al", "N", "Al", "N", "Al", "N", "Al", "N", "Al", "N", "Al", "N", "Al", "N", "Al", "N", "Al", "N", "Al", "N", "Ga", "N", "Al", "N", "Al", "N", "Ga", "N", "Al", "N", "Al", "N", "Al", "N", "Al", "N", "Al", "N", "Al", "N", "Al", "N", "Al", "N", "Al", "N", "Al", "N", "Al", "N", "Ga", "N", "Al", "N", "Ga", "N", "Al", "N", "Al", "N", "Ga", "N", "Al", "N", "Ga", "N", "Al", "N", "Ga", "N", "Ga", "N", "Al", "N", "Al", "N", "Ga", "N", "Al", "N", "Al", "N", "Ga", "N", "Al", "N", "Al", "N", "Ga", "N", "Ga", "N", "Al", "N"], "positions_A": [[0.007, 1.792, 1.248], [0.005, 1.789, 3.139], [1.552, 0.892, 3.742], [1.551, 0.899, 0.626], [0.004, 1.792, 6.241], [0.035, 1.812, 8.136], [1.552, 0.895, 8.762], [1.552, 0.891, 5.642], [-1.55, 4.478, 1.227], [-1.55, 4.479, 3.123], [-0.004, 3.581, 3.731], [0.001, 3.576, 0.633], [-1.55, 4.477, 6.252], [-1.55, 4.476, 8.159], [-0.006, 3.578, 8.775], [-0.037, 3.563, 5.62], [3.096, 1.792, 1.248], [3.098, 1.789, 3.139], [4.654, 0.897, 3.732], [4.654, 0.897, 0.687], [3.099, 1.792, 6.241], [3.068, 1.812, 8.136], [4.654, 0.904, 8.78], [4.654, 0.934, 5.627], [1.551, 4.47, 1.244], [1.552, 4.474, 3.142], [3.108, 3.581, 3.731], [3.102, 3.576, 0.634], [1.552, 4.473, 6.249], [1.552, 4.438, 8.197], [3.11, 3.578, 8.776], [3.14, 3.563, 5.62], [0.007, 1.792, 11.284], [0.003, 1.789, 13.174], [1.551, 0.897, 13.78], [1.551, 0.896, 10.663], [-1.55, 4.479, 11.274], [-1.55, 4.48, 13.17], [-0.001, 3.58, 13.768], [-0.002, 3.579, 10.673], [3.096, 1.792, 11.284], [3.099, 1.789, 13.174], [4.653, 0.898, 13.774], [4.654, 0.897, 10.73], [1.551, 4.471, 11.282], [1.551, 4.477, 13.178], [3.104, 3.58, 13.766], [3.105, 3.579, 10.674], [0.002, 1.79, 16.299], [0.033, 1.812, 18.201], [1.553, 0.901, 18.831], [1.55, 0.931, 15.674], [0.009, 1.791, 21.386], [0.034, 1.771, 23.333], [1.557, 0.894, 23.941], [1.586, 0.88, 20.724], [-1.552, 4.475, 16.315], [-1.553, 4.475, 18.276], [-0.002, 3.578, 18.848], [-0.003, 3.543, 15.653], [-1.552, 4.483, 21.358], [-1.553, 4.523, 23.264], [-0.006, 3.591, 23.935], [-0.002, 3.617, 20.743], [3.1, 1.791, 16.295], [3.067, 1.815, 18.193], [4.649, 0.904, 18.843], [4.653, 0.934, 15.678], [3.092, 1.793, 21.375], [3.063, 1.771, 23.27], [4.643, 0.897, 23.946], [4.619, 0.882, 20.794], [1.552, 4.473, 16.304], [1.552, 4.437, 18.257], [3.103, 3.575, 18.856], [3.105, 3.543, 15.649], [1.551, 4.472, 21.363], [1.549, 4.48, 23.254], [3.104, 3.582, 23.925], [3.103, 3.578, 20.763], [0.009, 1.788, 26.499], [0.038, 1.81, 28.403], [1.551, 0.902, 29.053], [1.554, 0.932, 25.849], [-1.552, 4.486, 26.524], [-1.551, 4.478, 28.49], [-0.0, 3.574, 29.059], [-0.003, 3.548, 25.885], [3.093, 1.788, 26.507], [3.065, 1.811, 28.407], [4.654, 0.904, 29.054], [4.65, 0.934, 25.915], [1.552, 4.475, 26.522], [1.552, 4.438, 28.473], [3.103, 3.574, 29.062], [3.105, 3.544, 25.878]]}, "run_times": ["r²SCAN+rVV10 relaxation of a strained layer in VASP, 2 runs (32 atoms): 714 to 736 s each on 16 vCPUs (AMD EPYC).", "r²SCAN and HSE06 levels of a strained layer in VASP, 2 runs (32 atoms): 827 to 1,577 s each on 16 vCPUs (Intel Xeon).", "r²SCAN levels of a strained layer, without and with spin–orbit coupling, in VASP, 2 runs (32 atoms): 411 to 665 s each on 16 vCPUs (Intel Xeon).", "r²SCAN relaxation of the superlattice in VASP, 2 runs (96 atoms): 565 to 1,667 s each on 60 vCPUs (AMD EPYC, Intel Xeon)."]}